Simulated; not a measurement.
{"formula": "Y6IrGe2", "space_group": "P-62m", "property": "magnetic moments under pressure", "method": {"name": "r²SCAN, from cells of slightly less and more volume with the shape and atoms relaxed, at 0 K", "program": "dft", "known_error": "In our tests of r²SCAN on three strongly magnetic metals, the net moment's fall with pressure was within 12% of the measured one in two of them, but three times too small in YFe₂, and in 29 crystals whose d ln m/d ln V was 1 or more, another meta-GGA found no magnetic order in half, and typically differed by a factor of two in the rest."}, "notes": ["The values leave out spin–orbit coupling.", "The remaining notes are on the crystal's structure and ground state.", "r²SCAN can give a metal moments that are too large, or that the real one lacks, and can choose the wrong order."], "caution": "Some of these results are doubtful; see the notes after them.", "structure": {"cell": {"a": 7.855, "c": 4.281}, "sites": [["Y", "3f", 0.4039, 0, 0], ["Y", "3g", 0.7476, 0, 0.5], ["Ir", "1a", 0, 0, 0], ["Ge", "2d", "1/3", "2/3", 0.5]], "relaxed_in": "r²SCAN", "starting_structure": "a calculated one from the Open Quantum Materials Database"}, "values": {"log_moment_slope_with_log_volume": 0.02, "hydrostatic_bulk_modulus_GPa": 72.2}, "ground_state": {"method": "r²SCAN", "program": "dft", "energy_above_hull_meV_per_atom": 62, "magnetic_order": "ferromagnetic"}, "notes_on_the_results": {"notes": ["With 2% less and more volume (steps of 0.02 in ln V), and the shape and atoms relaxed, in the same magnetic order, the pressure changes by +1.50 and −1.39 GPa, which is a bulk modulus of 72.2 GPa. Each 1% of volume changes a by 0.31% and c by 0.38%.", "The integral of the spin density's size, which is 0.29 μB per atom, changes by −0.12% when squeezed and by −0.02% when stretched, so d ln m/d ln V is 0.02. The net moment changes by +0.009 and −0.010 μB per formula unit.", "Its elastic constants didn't settle whether the structure is mechanically stable, and these results are for it with its symmetry kept."]}, "run_times": {"this_property": ["r²SCAN relaxation in a fixed cell, 5 runs (9 atoms, 588 k-points, spin-polarised): from 41 s (1 step) to 71 s (3 steps) on 16 vCPUs (Intel Xeon), summing to 4.5 min."]}}